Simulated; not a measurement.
{"formula": "Bi4Se3", "space_group": "R-3m", "property": "Raman spectrum", "method": {"name": "harmonic modes at Γ, from force constants by displacements in r²SCAN+rVV10", "program": "The DFT code, with our own scripts for the modes and their symmetries", "known_error": "In our tests on 8 metals, half of 23 measured Raman lines were met within 2.1%, but three were 13 to 15% off."}, "notes": ["The lines' areas aren't calculated.", "The k-points can move a metal's low modes far: in our tests a denser mesh raised one by half in one metal, and made a large imaginary one real in another.", "The vibrations are calculated without spin–orbit coupling, which can shift them with such heavy atoms."], "caution": "Some of these results are doubtful; see the notes after them.", "structure": {"cell": {"a": 4.269, "c": 40.779}, "sites": [["Bi", "6c", 0, 0, 0.1456], ["Bi", "6c", 0, 0, 0.2879], ["Se", "3a", 0, 0, 0], ["Se", "6c", 0, 0, 0.4156]], "relaxed_in": "r²SCAN+rVV10", "starting_structure": "a measured one from the Crystallography Open Database"}, "values": {"lines_allowed_by_symmetry": 6, "strongest_line_cm-1": null, "strongest_line_percent_of_area": null, "strongest_line_efficiency_1e-9_per_cm_per_sr": null, "total_efficiency_1e-9_per_cm_per_sr": null, "lines": [{"frequency_cm-1": 40, "symmetry": "Eg", "kinetic_energy_and_motion": "Bi 84%, Se 16%"}, {"frequency_cm-1": 68, "symmetry": "A1g", "kinetic_energy_and_motion": "Bi 69%, Se 31%"}, {"frequency_cm-1": 110, "symmetry": "Eg", "kinetic_energy_and_motion": "Bi 99%; stretches Bi–Bi"}, {"frequency_cm-1": 126, "symmetry": "Eg", "kinetic_energy_and_motion": "Se 83%, Bi 17%; stretches Bi–Se"}, {"frequency_cm-1": 131, "symmetry": "A1g", "kinetic_energy_and_motion": "Bi 99%; stretches Bi–Bi"}, {"frequency_cm-1": 167, "symmetry": "A1g", "kinetic_energy_and_motion": "Se 68%, Bi 32%; stretches Bi–Se"}], "optical_modes_by_where_symmetry_allows_them": {"Raman": "3A1g + 3Eg", "infrared": "3A2u + 3Eu"}}, "ground_state": {"method": "r²SCAN+rVV10", "program": "dft", "energy_above_hull_meV_per_atom": 5, "magnetic_order": "none"}, "notes_on_the_results": {"notes": ["In r²SCAN+rVV10 the crystal has no gap, so any laser would be in resonance.", "A separate calculation of its harmonic spectrum, by frozen waves, found no imaginary mode at its own wavevectors.", "The remaining notes are on the crystal's structure and ground state.", "The ground state's bands, in r²SCAN+rVV10, touch or overlap only slightly, and that functional can close a real gap."]}, "run_times": {"this_property": ["r²SCAN+rVV10 finite-difference Γ-point phonons with their ground state (7 atoms, 432 k-points): 5.8 min on 16 vCPUs (Intel Xeon)."]}}